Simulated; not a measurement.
{"formula": "SrPtGaAl2", "space_group": "I4mm", "property": "electric field gradients and quadrupole couplings", "method": {"name": "r²SCAN", "program": "dft", "known_error": "These runs use's own PAW data, which differ from the ground state's."}, "notes": ["The gradients are for atoms at rest. Vzz is the tensor's principal value of largest size. A coupling is the size of eQVzz/h, for the isotope's tabulated quadrupole moment Q (Stone, IAEA, INDC(NDS)-0833, 2021).", "Spin–orbit coupling is left out, which can move the gradients at and beside Pt. In our tests it moved some heavy elements' by next to nothing, and Bi's in Bi₂Se₃ by over half.", "We haven't compared a gradient at Pt with measurement, so the known error doesn't cover it."], "caution": "Some of these results are doubtful; see the notes after them.", "values": {"sites": {"Sr": {"Vzz_1e21_V_per_m2": 4.27, "asymmetry": 0.0, "isotope": "87Sr", "quadrupole_coupling_size_MHz": 31.5, "highest_NQR_line_MHz": 5.24}, "Pt": {"Vzz_1e21_V_per_m2": -5.44, "asymmetry": 0.0, "Vzz_axis": "along c (towards a neighbouring Ga)"}, "Ga": {"Vzz_1e21_V_per_m2": -0.61, "asymmetry": 0.0, "isotope": "69Ga", "quadrupole_coupling_size_MHz": 2.51, "highest_NQR_line_MHz": 1.26}, "Al": {"Vzz_1e21_V_per_m2": 1.78, "asymmetry": 0.27, "isotope": "27Al", "quadrupole_coupling_size_MHz": 6.31, "highest_NQR_line_MHz": 1.87}}}, "structure": {"cell": {"a": 4.303, "c": 10.971}, "sites": [["Sr", "2a", 0, 0, 0], ["Pt", "2a", 0, 0, 0.3679], ["Ga", "2a", 0, 0, 0.6026], ["Al", "4b", 0, 0.5, 0.2499]], "relaxed_in": "r²SCAN", "starting_structure": "a calculated one from the Open Quantum Materials Database"}, "ground_state": {"method": "r²SCAN", "program": "dft", "energy_above_hull_meV_per_atom": 36, "magnetic_order": "none"}, "notes_on_the_results": {"notes": ["At Pt, a coarser mesh of k-points changes the gradient by 10%.", "By Löwdin's projections in the DFT code, Pt's d orbitals hold 9.07 electrons, and dxy + dx²−y² − (dxz + dyz)/2 − dz² is +0.03, with z along the axis of Vzz. These counts move charge from anions to cations, so they compare only between sites with like neighbours, and to about 0.03 electron. A positive imbalance makes Vzz more positive, but uneven p orbitals, which aren't counted, often outweigh it.", "The gradient at Pt is what is left of large parts that cancel.", "At Sr, Ga and Al, a coarser mesh of k-points may change the gradient by up to a quarter, or by 0.04 × 10²¹ V/m² where it is small."]}, "run_times": {"this_property": ["r²SCAN single point with electric field gradients (5 atoms, 4,000 k-points): 26 s on 4 vCPUs (Intel Xeon).", "r²SCAN single point with electric field gradients on a coarser k-mesh as a check (5 atoms, 1,944 k-points): 23 s on 4 vCPUs (Intel Xeon).", "r²SCAN single point (5 atoms, 864 k-points): 16 s on 4 vCPUs (AMD EPYC).", "Together these used 4.3 vCPU-minutes."]}}